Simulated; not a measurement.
{"formula": "La3Cu3Zn", "space_group": "Cmcm", "property": "relaxed structure and formation energy", "method": {"name": "r²SCAN", "program": "dft", "known_error": "On alloys and other crystals with few anions or none in our tests, it missed measured formation enthalpies by 0.05 eV per atom and volumes by 1.5% on average. Its competing phases and elements may have used any of our builds. Put on one zero, their energies agreed within 0.13 meV per atom in nine of ten, but about one magnetic run in fifty ended in another state."}, "notes": ["A learned potential took the relaxation's first steps, and DFT finished it. No distortion of lower symmetry was looked for, except any that an order of spins or orbitals brings, so the crystal may be unstable against one.", "The hull is built from a list of measured and predicted phases of these elements, in the same method. Most of those were relaxed by a learned potential and then loosely by DFT, which in a few left the potential's cell as it was.", "In our tests the cohesive energies of 22 transition metals missed by 0.4 eV per atom on average, and a compound carries its elements' errors in proportion.", "The states at the Fermi level are averaged over about 0.1 eV.", "A label such as La1 counts that element's sites, in the structure's order.", "The formation energy is relative to double hcp La, fcc Cu and hcp Zn.", "Our list of phases has no other structure of this formula, so none was compared."], "structure": {"cell": {"a": 4.396, "b": 10.518, "c": 13.695}, "sites": [["La", "4c", 0, -0.0069, 0.25], ["La", "8f", 0, 0.2782, 0.1024], ["Cu", "4c", 0, 0.6888, 0.25], ["Cu", "8f", 0, 0.4353, 0.5852], ["Zn", "4a", 0, 0, 0]], "relaxed_in": "r²SCAN", "before_relaxation": {"source": "a calculated one from the Alexandria database", "space_group": "Cmcm", "cell": {"a": 4.364, "b": 10.651, "c": 13.869}, "sites": [["La", "4c", 0, 0.0047, 0.25], ["La", "8f", 0, 0.2876, 0.1021], ["Cu", "4c", 0, 0.7045, 0.25], ["Cu", "8f", 0, 0.4271, 0.5892], ["Zn", "4a", 0, 0, 0]]}}, "values": {"formation_energy_eV_per_atom": -0.196, "energy_above_hull_meV_per_atom": 28, "cohesive_energy_eV_per_atom": 3.76, "band_gap_eV": 0.0, "states_at_fermi_level_per_eV_per_atom": 0.91, "unenhanced_sommerfeld_coefficient_mJ_per_K2_per_mol_of_atoms": 2.15, "density_g_per_cm3": 7.06, "volume_Å3_per_atom": 22.62, "magnetic_order": "none", "dimensions_of_bonding": 3, "is_polar": false, "nearest_neighbours_Å": {"Cu–Zn": 2.58, "Cu–Cu": 2.61, "La–Cu": 3.01}, "neighbours": {"La1": "7 Cu (2 at 3.01, 1 at 3.20 and 4 at 3.24 Å), 2 Zn at 3.42 Å and 6 La (2 at 3.62 and 4 at 3.75 Å)", "La2": "6 Cu at 3.02 to 3.15 Å, 3 Zn (1 at 3.24 and 2 at 3.50 Å) and 5 La (2 at 3.61, 1 at 3.62 and 2 at 3.75 Å)", "Cu1": "2 Cu at 2.61 Å (120° apart) and 7 La (2 at 3.01, 4 at 3.13 and 1 at 3.20 Å)", "Cu2": "2 Zn at 2.58 Å, 2 Cu at 2.61 and 2.70 Å and 6 La at 3.02 to 3.24 Å", "Zn": "4 Cu at 2.58 Å and 8 La (2 at 3.24, 2 at 3.42 and 4 at 3.50 Å) [icosahedron]"}, "lowest_mixture_of_other_formulas": [{"formula": "LaCu2", "space_group": "P6/mmm", "share_of_atoms": 0.643, "formation_energy_eV_per_atom": -0.195, "structure_is_from": "the Materials Project"}, {"formula": "La2Zn", "space_group": "I4/mmm", "share_of_atoms": 0.214, "formation_energy_eV_per_atom": -0.242, "structure_is_by_analogy": true}, {"formula": "LaZn", "space_group": "Pm-3m", "share_of_atoms": 0.143, "formation_energy_eV_per_atom": -0.329, "structure_is_from": "the Materials Project"}], "energy_above_that_mixture_meV_per_atom": 28}, "notes_on_the_results": {"notes": ["No lower state came from starting with parallel or opposed spins."]}, "run_times": {"relaxation_and_ground_state": ["The learned potential PET-MAD, first guess at the structure, which DFT may not use (14 atoms): 13 s on 4 vCPUs (Intel Xeon).", "r²SCAN single point, 5 runs (spin-polarised): from 12 s (14 atoms, 40 k-points) to 84 s (28 atoms, 60 k-points, light settings) on 16 vCPUs, summing to 3.1 min.", "r²SCAN single point, 11 runs: from 20 s (14 atoms, 120 k-points, light settings) to 2.3 min (28 atoms, 60 k-points, spin-polarised, light settings) on 4 vCPUs, summing to 14 min.", "r²SCAN relaxation (14 atoms, 180 k-points, 5 steps): 92 s on 4 vCPUs (Intel Xeon Platinum 8259CL).", "r²SCAN single point with band energies (14 atoms, 180 k-points, bands at 147 k-points): 24 s on 16 vCPUs (AMD EPYC).", "Together these used 2.0 vCPU-hours."]}}